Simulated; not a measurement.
{"formula": "Ag2HfF8", "space_group": "P-3m1", "property": "a calculation that gave no result", "of": {"calculation": "a fit to the energies of spin orders", "settings": {"transition": "Néel"}}, "method": {"name": "a fit to the energies of spin orders, for the crystal as relaxed in r²SCAN", "program": "The DFT code for the ground state"}, "notes": ["The remaining notes are on the crystal's structure and ground state.", "r²SCAN can choose the wrong magnetic order, or give one to a crystal that really has none."], "caution": "Some of these results are doubtful; see the notes after them.", "structure": {"cell": {"a": 6.761, "c": 4.156}, "sites": [["Ag", "2d", "1/3", "2/3", 0.262], ["Hf", "1a", 0, 0, 0], ["F", "2d", "1/3", "2/3", 0.7621], ["F", "6i", 0.1449, 0.8551, 0.2547]], "relaxed_in": "r²SCAN", "starting_structure": "a calculated one from the Alexandria database"}, "ground_state": {"method": "r²SCAN", "program": "dft", "energy_above_hull_meV_per_atom": 121, "magnetic_order": "antiferromagnetic"}, "notes_on_the_results": {"notes": ["Those differ slightly, which adds to the error of any difference between the runs, and can by itself fail a check.", "The calculation in r²SCAN gave no ordering temperature. The couplings were to be fitted to the energies of collinear orders. 14 runs were made, in cells of up to 22 atoms, of which 10 are left out, for moments that changed their sizes or directions. The k-meshes have 72 points. That leaves too few to fix the couplings, so there are no values. Spins that turn over or change size with their order don't follow a Heisenberg model.", "The remaining notes are on the crystal's structure and ground state.", "Without a U, the gap in r²SCAN of a compound with moments on an open d shell can be several times too narrow."]}, "run_times": {"this_calculation": ["r²SCAN single point, 8 runs (spin-polarised): from 14 s (11 atoms, 144 k-points) to 36 s (22 atoms, 72 k-points) on 4 vCPUs, summing to 3.2 min.", "r²SCAN single point, 12 runs (22 atoms, spin-polarised): from 11 s to 20 s (both of those: 60 k-points) on 16 vCPUs (AMD EPYC), summing to 2.9 min.", "r²SCAN single point (22 atoms, 72 k-points, spin-polarised): 2.3 min on 4 vCPUs (AMD EPYC).", "r²SCAN single point (22 atoms, 72 k-points, spin-polarised): 1.7 min on 16 vCPUs (AMD EPYC).", "Together these used 95 vCPU-minutes."]}}